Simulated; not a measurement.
{"formula": "C2H5IN6PbS", "space_group": "P2_1/c", "property": "one free layer's structure and bands, and the energy to peel it off the crystal", "method": {"name": "r²SCAN+rVV10, with HSE06 for the gap that is marked so", "program": "dft", "known_error": "In our tests its exfoliation energies lay within the wide scatter of measurements for three crystals and 35% under the one measurement for a fourth, the gaps of 11 monolayers were on average a fifth narrower than tunnelling spectra give on a substrate (which itself narrows them), and the ionisation energies of three dichalcogenides were within 0.15 eV of the usual values on a substrate, so that with the narrow gaps their affinities came out 0.4 to 0.6 eV too large, while wide-gap BN's ionisation energy was 1.5 eV too small. Those tests were all without HSE06."}, "notes": ["The layers touch through hydrogen atoms and may be held by hydrogen bonds, which hold none of the crystals in our tests.", "The layer's other figures leave out spin–orbit coupling.", "The shortest contact between the crystal's layers is N–H.", "The layer was relaxed with about 14 Å of vacuum between its images, keeping its symmetry, and wasn't tested for distortions or unstable vibrations. Its cell is converged to about 0.3% by its stress, with any steps made between relaxations in fixed cells.", "The space group and the ground state are the bulk crystal's, as are the sizes of the errors in the later notes, though their warnings about the method hold for the layer too.", "The remaining notes are on the crystal's structure and ground state.", "Without spin–orbit coupling, the gap in r²SCAN+rVV10 of a halide of Tl or Pb is typically about 10% too narrow.", "With spin–orbit coupling a gap in r²SCAN+rVV10 is usually too narrow, so it needn't be nearer the real one than the gap without."], "caution": "Some of these results are doubtful; see the notes after them.", "values": {"exfoliation_energy_meV_per_Å2": 24.2, "exfoliation_energy_meV_per_atom": 34, "layer_band_gap_eV": 3.33, "layer_gap_is_direct": true, "layer_valence_top_at": "Γ", "layer_conduction_bottom_at": "Γ", "layer_band_gap_hse06_eV": 3.9, "layer_band_gap_with_spin_orbit_eV": 2.96, "layer_ionisation_energy_eV": 5.28, "layer_electron_affinity_eV": 1.95, "layer_magnetic_order": "none", "layer_thickness_between_outermost_nuclei_Å": 8.58, "layer_strain_when_freed_percent": {"least": -1.3, "greatest": -1.0}, "layer_spacing_in_the_crystal_Å": 9.75, "shortest_contact_between_layers_Å": 2.41}, "structure": {"free_layer": {"layer_group_in_its_standard_setting": "p2_1/b11", "cell": {"a": 7.574, "b": 11.481, "gamma": 90.0}, "columns": ["element", "x", "y", "height_Å"], "atoms": [["Pb", 0.3892, 0.3333, -1.464], ["Pb", 0.8892, 0.1667, -1.464], ["Pb", 0.1108, 0.8333, 1.464], ["Pb", 0.6108, 0.6667, 1.464], ["C", 0.2678, 0.5964, -2.438], ["C", 0.7678, 0.9036, -2.438], ["C", 0.3624, 0.7329, -1.076], ["C", 0.8624, 0.7671, -1.076], ["C", 0.1376, 0.2329, 1.076], ["C", 0.6376, 0.2671, 1.076], ["C", 0.2322, 0.0964, 2.438], ["C", 0.7322, 0.4036, 2.438], ["N", 0.1956, 0.5447, -3.53], ["N", 0.6956, 0.9553, -3.53], ["N", 0.1838, 0.4221, -3.429], ["N", 0.6838, 0.0779, -3.429], ["N", 0.1797, 0.7922, -3.058], ["N", 0.6797, 0.7078, -3.058], ["N", 0.2675, 0.7129, -2.238], ["N", 0.7675, 0.7871, -2.238], ["N", 0.3586, 0.5449, -1.485], ["N", 0.8586, 0.9551, -1.485], ["N", 0.4162, 0.631, -0.617], ["N", 0.9162, 0.869, -0.617], ["N", 0.0838, 0.131, 0.617], ["N", 0.5838, 0.369, 0.617], ["N", 0.1414, 0.0449, 1.485], ["N", 0.6414, 0.4551, 1.485], ["N", 0.2325, 0.2129, 2.238], ["N", 0.7325, 0.2871, 2.238], ["N", 0.3203, 0.2922, 3.058], ["N", 0.8203, 0.2078, 3.058], ["N", 0.3162, 0.9221, 3.429], ["N", 0.8162, 0.5779, 3.429], ["N", 0.3044, 0.0447, 3.53], ["N", 0.8044, 0.4553, 3.53], ["H", 0.2293, 0.386, -4.29], ["H", 0.7293, 0.114, -4.29], ["H", 0.0893, 0.5866, -3.915], ["H", 0.5893, 0.9134, -3.915], ["H", 0.2684, 0.8256, -3.72], ["H", 0.7684, 0.6744, -3.72], ["H", 0.0543, 0.3983, -3.312], ["H", 0.5543, 0.1017, -3.312], ["H", 0.1444, 0.8608, -2.465], ["H", 0.6444, 0.6392, -2.465], ["H", 0.3556, 0.3608, 2.465], ["H", 0.8556, 0.1392, 2.465], ["H", 0.4457, 0.8983, 3.312], ["H", 0.9457, 0.6017, 3.312], ["H", 0.2316, 0.3256, 3.72], ["H", 0.7316, 0.1744, 3.72], ["H", 0.4107, 0.0866, 3.915], ["H", 0.9107, 0.4134, 3.915], ["H", 0.2707, 0.886, 4.29], ["H", 0.7707, 0.614, 4.29], ["S", 0.3977, 0.8674, -0.396], ["S", 0.8976, 0.6326, -0.396], ["S", 0.1023, 0.3674, 0.396], ["S", 0.6023, 0.1326, 0.396], ["I", 0.2032, 0.1095, -3.623], ["I", 0.7032, 0.3905, -3.623], ["I", 0.2968, 0.6095, 3.623], ["I", 0.7968, 0.8905, 3.623]], "relaxed_in": "r²SCAN+rVV10"}, "bulk_crystal": {"cell": {"a": 10.174, "b": 11.597, "c": 7.673, "beta": 106.68}, "sites": [["Pb", "4e", 0.1493, 0.159, 0.4263], ["C", "4e", 0.1056, 0.7373, 0.9229], ["C", "4e", 0.2493, 0.6076, 0.8789], ["N", "4e", 0.0604, 0.6343, 0.9523], ["N", "4e", 0.1522, 0.5523, 0.9271], ["N", "4e", 0.2257, 0.7223, 0.8753], ["N", "4e", 0.3054, 0.6959, 0.3191], ["N", "4e", 0.3544, 0.0589, 0.3151], ["N", "4e", 0.3639, 0.5611, 0.8506], ["H", "4e", 0.3386, 0.0734, 0.1789], ["H", "4e", 0.2433, 0.6268, 0.2719], ["H", "4e", 0.3812, 0.6681, 0.4304], ["H", "4e", 0.4457, 0.0951, 0.3837], ["H", "4e", 0.412, 0.6094, 0.7756], ["S", "4e", 0.032, 0.6315, 0.436], ["I", "4e", 0.3623, 0.1225, 0.8366]], "relaxed_in": "r²SCAN+rVV10", "starting_structure": "a measured one from the Crystallography Open Database"}}, "ground_state": {"method": "r²SCAN+rVV10", "program": "dft", "energy_above_hull_meV_per_atom": 256, "magnetic_order": "none"}, "notes_on_the_results": {"notes": ["Where the edges lie is less sure than the gap, since other valleys may come close.", "In HSE06, by the DFT code, at the same positions and without spin–orbit coupling, the layer's gap is 3.90 eV, direct or nearly so. The crystal's gap in HSE06 is 3.87 eV.", "In the DFT code's r²SCAN+rVV10, the layer's gap is 2.96 eV with spin–orbit coupling and 3.33 eV without. The edges weren't searched for, so the gap with it may be narrower.", "The remaining notes are on the crystal's structure and ground state.", "The ground state's band edges weren't searched for again with spin–orbit coupling, so its gap with that may be too wide."]}, "run_times": {"this_property": ["r²SCAN+rVV10 single point, 22 runs (64 atoms): from 7 s to 19 s (both of those: 18 k-points) on 16 vCPUs, summing to 4.5 min.", "r²SCAN+rVV10 relaxation in a fixed cell, 9 runs (64 atoms): from 28 s (18 k-points, 14 steps) to 76 s (18 k-points, 17 steps) on 16 vCPUs, summing to 7.0 min.", "r²SCAN+rVV10 single point with band energies, 4 runs (64 atoms, 6 k-points, cell with vacuum): from 31 s (bands at 12 k-points) to 59 s (bands at 42 k-points) on 16 vCPUs, summing to 3.0 min.", "HSE06 single point (64 atoms, 4 k-points, cell with vacuum): 52 s on 32 vCPUs (Intel Xeon).", "HSE06 single point with band energies (64 atoms, 6 k-points, bands at 2 k-points): 19 s on 32 vCPUs (AMD EPYC).", "r²SCAN+rVV10+SOC single point with band energies (64 atoms, 4 k-points, bands at 11 k-points, cell with vacuum): 61 s on 16 vCPUs (AMD EPYC).", "Together these used 4.8 vCPU-hours."]}}